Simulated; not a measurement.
{"material": "amorphous Hf₅₅Al₄₀Zr₅ oxide", "family": "amorphous high-κ oxides", "design": {"base": "Hf", "second": "Zr", "second_percent": 5, "third": "Al", "third_percent": 40, "fourth": null, "fourth_percent": 0, "nitrogen": 0}, "nominal_atomic_percent": {"Al": 14.29, "Hf": 19.64, "O": 64.29, "Zr": 1.79}, "method": "One cell of this glass, which learned potentials quenched from the melt and DFT then relaxed. One cell's values scatter about the glass's. Springs kept the hot anions from pairing. So fast a quench leaves more disorder than a real glass has, and the composition may really crystallise or unmix. VASP then calculated the cells in r²SCAN+rVV10 at one k-point, without spin. A cell counts as relaxed if no force is over 0.15 eV/Å. A learned potential proposes how the ions follow a strain or a field, and directions in which it slides are pinned. That can leave one cell's modulus a fifth too high. The moduli are Voigt's averages, an upper bound. Neighbours are counted within 1.32 times the cation's usual distance to its three nearest anions, and their means are over the cations. The mean bond length averages each kind of bond's median. The formation energy is from the elements' crystals and molecules, whose runs had their own cutoff and k-meshes, with no correction. The electrons' responses are plain r²SCAN's. The spectrum is of independent electrons on a finer mesh, with the empty bands raised by HSE06's shift. Tauc's line is fitted where α is 30,000 to 200,000 per cm, and no gap is given where it ends well below the cells' lowest transitions. The index is at 633 nm, from ε∞ in a finite field, with that spectrum's dispersion.", "check_against_measurements": {"summary": "Against measurements on dense films and bulk glasses of oxides and oxynitrides, this method's mean error, and its root-mean-square error in a change, were: density 1% low and 5% (45 cases); Young's modulus 18% low and 21% (29 cases); index 1% high and 3% (34 cases); dielectric constant κ 3% low and 37% (76 cases); Tauc gap 13% low and 23% (31 cases, and 1 with no value). Over amorphous materials of all sorts, they were 1% high and 2% for 50 bond lengths, and 1% high and 13% for 53 coordination numbers. No formation energy or thermal conductivity was compared.", "properties": {"density": {"bar": "met", "least_change_taken_as_resolved": "12%"}, "Young's modulus": {"bar": "missed, with an error in a change of 21% (23% among films), against a bar of 11% and 64% for predicting no change", "least_change_taken_as_resolved": "26%"}, "refractive index": {"bar": "missed, with an error in a change of 4.1% among films, against a bar of 3.5% and 19% for predicting no change", "least_change_taken_as_resolved": "7%"}, "dielectric constant κ": {"bar": "missed, with an error in a change of 37% (45% among films), against a bar of 15% and 90% for predicting no change", "least_change_taken_as_resolved": "57%"}, "Tauc gap": {"bar": "missed, with an error in a change of 23%, against a bar of 9% and 39% for predicting no change", "least_change_taken_as_resolved": "26%"}, "mean bond length": {"bar": "missed, with an error in a change of 2.7% among films, against a bar of 2% and 22% for predicting no change", "least_change_taken_as_resolved": "4%"}, "mean coordination number": {"bar": "missed, with an error in a change of 13% (15% among films), against a bar of 10% and 69% for predicting no change", "least_change_taken_as_resolved": "17%"}}}, "atoms_in_the_cell": {"Al": 14, "Hf": 19, "O": 63, "Zr": 2}, "density_g_per_cm3": 7.234, "youngs_modulus_gpa": 148.669, "mean_coordination": 5.829, "mean_bond_length_angstrom": 2.034, "formation_energy_ev_per_atom": -3.517, "static_dielectric_constant": 18.713, "refractive_index": 1.968, "tauc_gap_ev": 5.372, "bulk_modulus_gpa": 120.27, "shear_modulus_gpa": 57.446, "electronic_dielectric_constant": 3.777, "hse06_gap_between_levels_at_gamma_ev": 5.224, "failures": [], "structure_from_the_learned_potential": {"cubic_cell_side_angstrom": 10.462, "positions_angstrom": {"Al": [[3.243, 3.797, 3.654], [5.47, 4.884, 9.268], [4.991, 1.153, 10.135], [2.368, 0.36, 8.936], [8.632, 4.791, 9.438], [8.984, 7.045, 6.205], [0.033, 2.015, 9.412], [3.613, 7.164, 4.464], [9.356, 7.491, 2.799], [6.548, 7.499, 7.127], [9.969, 4.331, 6.898], [1.363, 7.815, 0.734], [7.418, 8.112, 0.948], [0.016, 1.051, 6.525]], "Hf": [[9.512, 2.074, 3.409], [4.85, 2.413, 7.538], [6.268, 4.874, 5.17], [2.951, 5.282, 6.803], [3.706, 6.127, 1.579], [0.522, 4.482, 1.354], [2.244, 1.655, 1.563], [7.252, 4.881, 1.933], [4.939, 9.925, 6.443], [0.904, 5.327, 4.34], [7.398, 9.482, 4.155], [9.748, 10.144, 1.114], [4.322, 9.454, 1.739], [7.635, 1.701, 6.019], [4.437, 7.886, 9.412], [0.55, 6.408, 8.812], [7.784, 2.201, 0.262], [7.79, 9.927, 8.601], [1.843, 8.39, 6.77]], "O": [[0.648, 1.559, 4.867], [0.099, 7.461, 7.111], [0.23, 8.478, 1.895], [3.405, 8.937, 5.343], [2.712, 10.156, 2.778], [2.622, 3.752, 1.878], [8.872, 7.892, 4.532], [9.854, 5.472, 5.557], [5.712, 6.516, 8.36], [4.347, 9.901, 10.186], [2.371, 4.074, 5.269], [4.966, 3.57, 4.115], [9.145, 5.505, 7.956], [6.101, 0.61, 5.007], [0.992, 10.015, 6.116], [8.425, 8.894, 10.225], [9.475, 2.746, 6.375], [1.686, 6.046, 0.684], [0.421, 0.988, 2.301], [0.979, 1.33, 8.08], [5.937, 10.158, 2.762], [8.986, 3.604, 1.547], [6.716, 0.617, 10.075], [5.725, 2.889, 9.41], [8.734, 0.424, 4.627], [9.022, 3.086, 9.212], [8.444, 1.072, 1.866], [4.334, 1.312, 1.352], [5.378, 5.318, 2.112], [6.476, 3.335, 6.519], [4.239, 7.739, 2.938], [9.951, 5.484, 10.318], [3.094, 9.452, 8.0], [5.758, 8.94, 8.087], [4.309, 4.318, 7.828], [8.265, 8.999, 2.322], [3.659, 1.562, 8.959], [4.247, 5.806, 10.142], [0.703, 8.184, 9.642], [1.621, 0.304, 0.079], [0.954, 2.834, 0.208], [0.4, 3.648, 3.315], [3.169, 1.987, 3.558], [3.745, 1.151, 6.185], [8.152, 6.684, 1.638], [6.458, 2.859, 1.652], [3.114, 8.017, 0.69], [2.863, 5.668, 3.424], [2.056, 6.809, 5.441], [8.874, 0.485, 7.241], [7.549, 2.561, 4.102], [9.33, 0.768, 9.908], [8.131, 8.275, 7.412], [5.733, 8.007, 0.595], [7.078, 4.891, 10.16], [2.621, 6.861, 8.121], [1.13, 4.669, 7.629], [7.333, 6.214, 6.211], [4.564, 6.067, 5.547], [6.168, 8.551, 5.562], [6.26, 0.873, 7.47], [7.576, 5.19, 3.817], [0.024, 6.109, 2.783]], "Zr": [[5.654, 1.848, 3.171], [2.332, 0.483, 4.644]]}}, "structure_relaxed_by_dft": {"cubic_cell_side_angstrom": 10.442, "positions_angstrom": {"Al": [[3.233, 3.799, 3.66], [5.449, 4.847, 9.24], [4.976, 1.148, 10.109], [2.368, 0.338, 8.939], [8.593, 4.8, 9.416], [8.971, 7.027, 6.211], [0.039, 2.022, 9.376], [3.6, 7.149, 4.458], [9.345, 7.484, 2.792], [6.531, 7.475, 7.117], [9.942, 4.327, 6.908], [1.374, 7.828, 0.715], [7.412, 8.112, 0.951], [0.017, 1.046, 6.503]], "Hf": [[9.494, 2.082, 3.387], [4.832, 2.394, 7.507], [6.256, 4.867, 5.152], [2.939, 5.274, 6.801], [3.684, 6.078, 1.577], [0.514, 4.488, 1.342], [2.243, 1.671, 1.555], [7.239, 4.87, 1.939], [4.923, 9.89, 6.428], [0.894, 5.313, 4.34], [7.4, 9.457, 4.152], [9.759, 10.139, 1.087], [4.326, 9.429, 1.733], [7.619, 1.697, 6.01], [4.425, 7.853, 9.39], [0.55, 6.398, 8.823], [7.756, 2.201, 0.244], [7.775, 9.906, 8.583], [1.832, 8.375, 6.761]], "O": [[0.646, 1.579, 4.864], [0.099, 7.445, 7.105], [0.239, 8.464, 1.884], [3.399, 8.901, 5.329], [2.716, 10.133, 2.769], [2.652, 3.793, 1.856], [8.861, 7.876, 4.528], [9.833, 5.458, 5.561], [5.699, 6.484, 8.343], [4.304, 9.883, 10.156], [2.36, 4.066, 5.275], [4.947, 3.547, 4.133], [9.12, 5.523, 7.946], [6.097, 0.593, 5.003], [0.976, 9.988, 6.083], [8.42, 8.886, 10.206], [9.451, 2.747, 6.364], [1.665, 6.049, 0.619], [0.437, 0.992, 2.314], [0.985, 1.31, 8.062], [5.942, 10.129, 2.754], [8.971, 3.596, 1.557], [6.693, 0.598, 10.067], [5.718, 2.864, 9.393], [8.724, 0.432, 4.612], [9.014, 3.103, 9.186], [8.444, 1.071, 1.842], [4.328, 1.306, 1.35], [5.362, 5.298, 2.154], [6.46, 3.328, 6.507], [4.229, 7.713, 2.931], [9.899, 5.485, 10.31], [3.099, 9.446, 7.965], [5.739, 8.909, 8.071], [4.296, 4.295, 7.812], [8.264, 8.992, 2.321], [3.641, 1.563, 8.943], [4.246, 5.773, 10.128], [0.72, 8.208, 9.6], [1.587, 0.292, 0.093], [0.957, 2.833, 0.203], [0.428, 3.64, 3.288], [3.13, 1.999, 3.53], [3.741, 1.152, 6.157], [8.136, 6.677, 1.638], [6.447, 2.854, 1.649], [3.121, 7.985, 0.692], [2.849, 5.662, 3.437], [2.042, 6.791, 5.44], [8.857, 0.48, 7.217], [7.521, 2.553, 4.087], [9.307, 0.78, 9.864], [8.115, 8.256, 7.406], [5.728, 8.003, 0.591], [7.048, 4.857, 10.152], [2.632, 6.859, 8.115], [1.12, 4.665, 7.642], [7.321, 6.193, 6.203], [4.552, 6.058, 5.546], [6.156, 8.52, 5.553], [6.245, 0.86, 7.461], [7.591, 5.177, 3.817], [0.036, 6.104, 2.771]], "Zr": [[5.644, 1.838, 3.17], [2.315, 0.483, 4.625]]}}, "run_times": ["melt and quench on the learned potential PET-MAD-S 1.6 (with VASP's single points, to correct its pressure), 6 runs (98 to 101 atoms): 6,598 to 7,350 s each on 4 vCPUs (AMD EPYC).", "r²SCAN+rVV10 relaxation in VASP, 6 runs (98 to 101 atoms): 212 to 1,112 s each on 16 vCPUs (AMD EPYC, Intel Xeon).", "r²SCAN response to a field in VASP, 4 runs (98 to 101 atoms): 732 to 1,184 s each on 16 vCPUs (AMD EPYC, Intel Xeon).", "r²SCAN+rVV10 force constants in VASP, 4 runs (98 to 101 atoms): 589 to 832 s each on 16 vCPUs (AMD EPYC, Intel Xeon).", "r²SCAN+rVV10 elastic constants in VASP, 6 runs (98 to 101 atoms): 759 to 1,332 s each on 16 vCPUs (AMD EPYC, Intel Xeon).", "HSE06 levels in VASP, 4 runs (98 to 101 atoms): 172 to 254 s each on 16 vCPUs (AMD EPYC, Intel Xeon).", "r²SCAN optical spectrum in VASP, 4 runs (98 to 101 atoms): 576 to 1,096 s each on 16 vCPUs (AMD EPYC, Intel Xeon)."]}